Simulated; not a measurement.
{"formula": "FeB4", "space_group": "Pnnm", "property": "vacancy", "of": {"defect": "Fe vacancy", "charge": 0}, "method": {"name": "r²SCAN supercell, relaxed in a fixed cell", "program": "dft", "known_error": "In 25 pure metals the vacancy's energy was 0.3 eV from the measured one on average and up to 1.1 eV off; no alloy or metallic compound was checked, and of magnetic compounds only two oxides, whose O vacancies were 0.3 and 0.9 eV too high."}, "notes": ["It is in a ferromagnetic supercell of 100 atoms that repeats every 9.2 Å.", "In the compound the chemical potential of Fe is at most its element's, and wherever it is lower, the vacancy costs less by as much.", "The remaining notes are on the crystal's structure and ground state.", "The measured crystal that matches it was made under high pressure, and may be only metastable at normal pressure.", "r²SCAN puts the magnetic metals Cr, Fe and Co too low in energy beside many of their compounds, so one that has been made can seem unstable, most of all where that element is among its competing phases."], "caution": "Some of these results are doubtful; see the notes after them.", "structure": {"cell": {"a": 4.516, "b": 5.251, "c": 2.997}, "sites": [["Fe", "2a", 0, 0, 0], ["B", "4g", 0.1618, 0.3731, 0], ["B", "4g", 0.2478, 0.6874, 0]], "relaxed_in": "r²SCAN", "starting_structure": "a measured one from the Crystallography Open Database"}, "values": {"formation_energy_with_its_atom_put_in_its_element_eV": 1.28, "the_same_with_no_atom_moved_eV": 2.27, "element_as": "ferromagnetic bcc Fe (space group Im-3m)", "change_of_net_moment_muB": null}, "ground_state": {"method": "r²SCAN", "program": "dft", "energy_above_hull_meV_per_atom": 14, "magnetic_order": "ferromagnetic", "kind_of_order_is_decided_in_this_method": false}, "notes_on_the_results": {"notes": ["Relaxing moves the nearest atoms: 12 B by between 0.32 Å inwards and 0.01 Å outwards. The only distance that shortens by 0.4 Å or more, to under 3.6 Å, is B–B, from 3.97 to 3.34 Å.", "It changes the crystal's net moment by −3.61 μB. The supercell loses most of its net moment, so a lone defect's effect on the moment may be very different.", "A learned potential (PET-OMat) gave DFT its first guess, and found no other low minimum by pushing the atoms around this vacancy. From the undistorted crystal, DFT reached the same energy.", "The remaining notes are on the crystal's structure and ground state.", "The magnetic order is undecided, since the lowest states are too close to rank with confidence. DFT often gives a metal weak moments that the real one lacks, so this one's may not be real."]}, "run_times": {"this_property": ["The learned potential PET-OMat, relaxations of a supercell with a vacancy (99 atoms, 1 defect position): 37 s on 16 vCPUs (AMD EPYC).", "r²SCAN relaxation in a fixed cell, 5 runs (24 k-points, spin-polarised): from 82 s (99 atoms, 6 steps) to 3.1 min (100 atoms, 7 steps) on 16 vCPUs, summing to 9.8 min.", "r²SCAN single point, 3 runs: from 21 s (99 atoms, 24 k-points) to 2.1 min (99 atoms, 192 k-points) on 16 vCPUs (AMD EPYC), summing to 3.3 min.", "r²SCAN single point (10 atoms, 240 k-points, spin-polarised): 19 s on 4 vCPUs (AMD EPYC).", "Together these used 3.7 vCPU-hours.", "Its runs, timed or not, include those on the perfect crystal, but not any shared ones behind its element's energy."]}}